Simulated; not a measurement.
{"formula": "Cd2Sb2O7", "space_group": "Imma", "property": "electronic permittivity and Born charges", "method": {"name": "HSE06 perturbation theory, with the ions held, on the structure from r²SCAN", "program": "dft", "known_error": "In our tests of HSE06 on 19 crystals without moments, the electronic permittivity was typically 2% from the measured one, and at worst 35% too low."}, "notes": ["The indices and the reflectance, at normal incidence, hold well below the gap and above the vibrations, and the polarisability is by Clausius and Mossotti's relation. A single permittivity is a mean over directions, and the single index and the reflectance follow from the mean electronic permittivity. The principal indices are listed lowest first, and the birefringence is their spread.", "Tensors have x along a and y in the plane of a and b, and a Born tensor is that of the atom at its site's listed position, with a row for each direction of the field. An element's sites are numbered in the structure's order.", "The structure's stability wasn't tested in HSE06.", "The values leave out spin–orbit coupling.", "The remaining notes are on the crystal's structure and ground state.", "A real form can lie above another if it is made at high pressure or temperature. DFT can also misrank two forms, as r²SCAN puts rutile above anatase, and hcp Co above bcc.", "The gap of an oxide of Zn, Cd, In or tetravalent Sn in r²SCAN is often half the real one."], "caution": "Some of these results are doubtful; see the notes after them.", "values": {"electronic_permittivity": 3.99, "refractive_index": 2.0, "principal_refractive_indices": [1.982, 2.002, 2.01], "birefringence": 0.028, "reflectance_below_the_gap": 0.111, "electronic_polarisability_Å3_per_formula_unit": 16.3, "electronic_permittivity_tensor": [[4.04, 0, 0], [0, 4.01, 0], [0, 0, 3.93]], "born_charges_e": [{"site": "Cd1", "mean": 2.54, "tensor": [[2.72, 0, 0], [0, 2.28, 0.08], [0, 0.08, 2.62]]}, {"site": "Cd2", "mean": 2.61, "tensor": [[2.64, 0, -0.29], [0, 2.75, 0], [-0.38, 0, 2.43]]}, {"site": "Sb1", "mean": 4.87, "tensor": [[4.89, 0, 0], [0, 5.04, -0.26], [0, 0.1, 4.68]]}, {"site": "Sb2", "mean": 5.09, "tensor": [[5.16, 0, 0.36], [0, 5.18, 0], [0.25, 0, 4.94]]}, {"site": "O1", "mean": -2.21, "tensor": [[-3.21, 0, 0], [0, -1.77, 0], [0, 0, -1.64]]}, {"site": "O2", "mean": -2.05, "tensor": [[-1.76, 0, 0], [0, -2.03, 0.24], [0, 0.23, -2.36]]}, {"site": "O3", "mean": -2.2, "tensor": [[-2.17, -0.47, -0.28], [-0.49, -2.35, -0.56], [-0.27, -0.57, -2.08]]}]}, "structure": {"cell": {"a": 7.244, "b": 10.228, "c": 7.388}, "sites": [["Cd", "4a", 0, 0, 0], ["Cd", "4c", 0.25, 0.25, 0.25], ["Sb", "4b", 0, 0, 0.5], ["Sb", "4d", 0.25, 0.25, 0.75], ["O", "4e", 0, 0.25, 0.8468], ["O", "8h", 0, 0.0968, 0.2633], ["O", "16j", 0.2065, 0.1177, 0.5634]], "relaxed_in": "r²SCAN", "starting_structure": "a calculated one from the Materials Project"}, "ground_state": {"method": "r²SCAN", "program": "dft", "energy_above_hull_meV_per_atom": 12, "magnetic_order": "none"}, "notes_on_the_results": {"notes": ["Those differ slightly, which adds to the error of any difference between the runs, and can by itself fail a check.", "The field's k-mesh was a little too coarse. So HSE06's response is corrected by two thirds of the change that r²SCAN shows from that mesh to a converged one, since HSE06's electronic permittivity changed by about that share in our tests. Uncorrected, the mean electronic permittivity is 3.95.", "The remaining notes are on the crystal's structure and ground state.", "The crystal lies 12 meV per atom above another structure of this formula, one from the Materials Project in space group Fd-3m."]}, "run_times": {"this_property": ["HSE06 single point (22 atoms, 16 k-points): 9 s on 16 vCPUs (AMD EPYC).", "HSE06 DFPT permittivity and Born charges with their ground state (22 atoms, 16 k-points): 11 min on 16 vCPUs (Intel Xeon).", "r²SCAN DFPT permittivity and Born charges with their ground state (22 atoms, 16 k-points): 43 s on 16 vCPUs (AMD EPYC).", "r²SCAN DFPT permittivity and Born charges with their ground state (22 atoms, 72 k-points, further k-points of its own for the field's response): 37 s on 16 vCPUs (AMD EPYC).", "Together these used 3.2 vCPU-hours."]}}